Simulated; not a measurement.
{"formula": "LaTiO3", "space_group": "Pnma", "property": "refractive index and optical absorption", "method": {"name": "r²SCAN+U by independent particles, moved to HSE06's gap, without excitons, local fields, phonons or spin–orbit coupling", "program": "dft", "known_error": "We have no test on magnets, and in our tests on 54 other crystals with direct gaps over 1.2 eV, it missed the refractive index measured below the gap by 3% on average."}, "notes": ["In a magnet one shift for all transitions is crude, and those within an ion's own shell, which colour many such crystals, are missing. r²SCAN+U misplaces the f levels of La, so the transitions from or to them are unreliable.", "HSE06 can hold up moments and open a false gap in a compound that is really a metal, as many with one d electron or a mixed valence are.", "The onsets share the error of HSE06's gap. In our tests on seven magnetic oxides of Ti or V, HSE06's gap was 0.9 to 2.2 eV wider than the measured one.", "Coordinates of k are in the reciprocal axes of the conventional cell.", "The remaining notes are on the crystal's structure and ground state.", "r²SCAN+U can choose the wrong magnetic order, or give one to a crystal that really has none.", "A U can give moments to a compound with one d electron that really has none, as it does the metal SrVO₃, and VO₂, whose ions really pair."], "caution": "The crystal's structure or ground state is in some doubt; see the notes after the results.", "values": {"refractive_index_at_long_wavelengths": 2.32, "electronic_permittivity": 5.39, "refractive_index_at_589_nm": 2.7, "refractive_index_at_589_nm_by_polarisation": {"along a": 2.87, "along b": 2.45, "along c": 2.76}, "birefringence_at_long_wavelengths": 0.099, "birefringence_at_589_nm": 0.427, "abbe_number": null, "onset_of_direct_absorption_at_1_per_μm_eV": 2.06, "onset_above_band_gap_eV": 0.18, "onset_of_direct_absorption_at_10_per_μm_eV": 2.34, "direct_absorption_at_589_nm_per_μm": 1.4, "efficiency_of_an_ideal_solar_cell_0.5_μm_thick_by_direct_absorption_percent": 18.9}, "structure": {"cell": {"a": 5.639, "b": 7.962, "c": 5.62}, "sites": [["La", "4c", 0.052, 0.25, 0.492], ["Ti", "4a", 0, 0, 0], ["O", "4c", 0.4903, 0.25, 0.5851], ["O", "8d", 0.2001, 0.5425, 0.7094]], "relaxed_in": "r²SCAN+U (U = 1.4 eV on Ti)", "starting_structure": "a measured one from the Crystallography Open Database"}, "ground_state": {"method": "r²SCAN+U", "program": "dft", "energy_above_hull_meV_per_atom": 0, "magnetic_order": "antiferromagnetic"}, "notes_on_the_results": {"notes": ["Every transition is moved up by 0.85 eV, which makes the least direct gap 1.99 eV, as in HSE06. The band gap in HSE06 is 1.89 eV, and without phonons nothing is absorbed between the two.", "The transition across r²SCAN+U's least direct gap, at the zone-boundary point k = (0, 0.5, 0), is forbidden or nearly so: its Kane energy 2|p|²/m is under 0.01 eV. No transition at that point up to 3.0 eV higher has a mean Kane energy of 1 eV.", "Some polarisation reaches 1 per μm at 2.04 eV, and at 2.32 eV all of them do, a spread of 0.29 eV. By axis, it is first reached at 2.05 eV along a, 2.32 eV along b and 2.04 eV along c.", "Up to 9 eV, the mean ε₂, smoothed, has peaks of 4.5 at 2.5 eV, 1.6 at 3.3 eV, 2.0 at 3.7 eV and 5.9 at 7.0 eV.", "Light of 589 nm lies above the direct gap, so the index there is the real part of a complex one, which we haven't tested and which can change fast with the wavelength. The mean index doesn't rise from 656 nm to 486, where it is 2.55 and 2.54, so it has no Abbe number.", "Sunlight (AM1.5G) offers 17.3 mA/cm² above the band gap of 1.89 eV, of which a film 500 nm thick on a mirror, with no reflection at its front, absorbs 13.0. With only the radiative loss of a perfect absorber with that gap, a film's efficiency would be 18.9%.", "The remaining notes are on the crystal's structure and ground state.", "The lowest calculated mixture of competing phases rests on the fitted energy of Ti, with which that metal's compounds are usually off by 0.1 eV for each of its atoms, and seldom by over 0.3. Alloys and other metal-rich compounds of Ti are left out in r²SCAN+U, and one of them might lower the mixture."]}, "run_times": {"this_property": ["HSE06 single point with band energies (20 atoms, 36 k-points, bands at 2 k-points, spin-polarised): 5.4 min on 16 vCPUs (AMD EPYC).", "r²SCAN+U single point with independent-particle optics, 2 runs (20 atoms, 150 k-points, spin-polarised): 55 s (1 k-point for the optics, 94 empty bands) and 24 min (125 empty bands) on 16 vCPUs (AMD EPYC).", "Together these used 8.2 vCPU-hours."]}}